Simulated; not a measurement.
{"formula": "RhNbO4", "space_group": "I4_1md", "property": "electronic permittivity and Born charges", "method": {"name": "HSE06 perturbation theory, with the ions held, on the structure from r²SCAN", "program": "dft", "known_error": "In our tests of HSE06 on 19 crystals without moments, the electronic permittivity was typically 2% from the measured one, and at worst 35% too low."}, "notes": ["The indices and the reflectance, at normal incidence, hold well below the gap and above the vibrations, and the polarisability is by Clausius and Mossotti's relation. A single permittivity is a mean over directions, and the single index and the reflectance follow from the mean electronic permittivity. The principal indices are listed lowest first, and the birefringence is their spread.", "Tensors have x along a and y in the plane of a and b, and a Born tensor is that of the atom at its site's listed position, with a row for each direction of the field. An element's sites are numbered in the structure's order.", "The structure's stability wasn't tested in HSE06.", "The remaining notes are on the crystal's structure and ground state.", "In our tests on compounds of Rh, Ir, Pd, Pt or Au with oxygen or a halogen, the gap in r²SCAN was typically 30 to 50% narrower than HSE06's, which may itself be too wide."], "caution": "Some of these results are doubtful; see the notes after them.", "values": {"electronic_permittivity": 6.71, "refractive_index": 2.59, "principal_refractive_indices": [2.546, 2.546, 2.678], "birefringence": 0.132, "reflectance_below_the_gap": 0.196, "electronic_polarisability_Å3_per_formula_unit": 10.5, "electronic_permittivity_tensor": [[6.48, 0, 0], [0, 6.48, 0], [0, 0, 7.17]], "born_charges_e": [{"site": "Rh", "mean": 2.25, "tensor": [[3.01, 0, 0], [0, 1.34, 0], [0, 0, 2.39]]}, {"site": "Nb", "mean": 7.55, "tensor": [[7.89, 0, 0], [0, 6.56, 0], [0, 0, 8.21]]}, {"site": "O1", "mean": -2.86, "tensor": [[-0.95, 0, 0], [0, -4.51, -0.55], [0, -0.06, -3.12]]}, {"site": "O2", "mean": -2.04, "tensor": [[-0.81, 0, 0], [0, -3.14, 0.75], [0, 0.11, -2.18]]}]}, "structure": {"cell": {"a": 6.702, "c": 5.99}, "sites": [["Rh", "4a", 0, 0, 0], ["Nb", "4a", 0, 0, 0.4831], ["O", "8b", 0, 0.1955, 0.7423], ["O", "8b", 0, 0.2043, 0.2599]], "relaxed_in": "r²SCAN", "starting_structure": "a calculated one from the Materials Project"}, "ground_state": {"method": "r²SCAN", "program": "dft", "energy_above_hull_meV_per_atom": 12, "magnetic_order": "none"}, "notes_on_the_results": {"notes": ["Where the gap without exact exchange is narrow or closed, as it is here, HSE06's electronic permittivity can be far off.", "The remaining notes are on the crystal's structure and ground state.", "The crystal lies 12 meV per atom above another structure of this formula, one from our own calculations in space group P-42_1m."]}, "run_times": {"this_property": ["HSE06 single point (12 atoms, 4×4×4 k-mesh): 17 s on 16 vCPUs (AMD EPYC).", "HSE06 DFPT permittivity and Born charges with their ground state (12 atoms, 4×4×4 k-mesh, further k-points of its own for the field's response): 52 s on 16 vCPUs (AMD EPYC).", "Together these used 18 vCPU-minutes."]}}